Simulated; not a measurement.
{"formula": "Mg3Hf2Zr2", "space_group": "Cmmm", "property": "optical response and colour of a metal", "method": {"name": "r²SCAN", "program": "dft", "known_error": "In our tests on 21 metals, its reflectance near 633 nm missed the measured one by 4 percentage points in the median, but by 19 to 28 in copper, TiN and AuAl₂, and in an earlier test by 38 in VN."}, "notes": ["The spectrum is that of independent particles, without local fields or spin–orbit coupling. The free electrons' damping isn't calculated, but taken as 0.1 eV. The transitions between bands are smeared by 0.1 eV, and their lifetimes, which would smooth peaks and dips, are left out.", "A reflectance is a flat surface's at normal incidence, and the colour is that of its mirror reflection in daylight. They and ε are means over polarisations. The film is free-standing and has that mean ε, and the sunlight is AM1.5G. The sphere is far smaller than the wavelength, and a value for a range is a mean over photon energy.", "The lowest plasmon is taken as the first energy at which ε₁ rises through zero with an ε₂ under 2, or under 5 if that zero is sharp. The strongest peak of energy loss can lie far higher. Over 8 eV ε₁ often grazes zero, so the plasmon can be many eV wide, and another zero could have counted. Its energy hasn't been tested against measurement."], "values": {"unscreened_plasma_energy_of_free_electrons_eV": 3.52, "least_unscreened_plasma_energy_over_polarisations_eV": 2.25, "polarisation_of_plasmon_and_onset": "along c", "lowest_plasmon_eV": 13.39, "interband_onset_eV": null, "reflectance_percent": {"450 nm": 63, "550 nm": 68, "633 nm": 68, "650 nm": 68}, "permittivity_at_633_nm": {"ε1": -12, "ε2": 32}, "interband_ε2": {"0.5 eV": 47, "0.75 eV": 52, "1 eV": 43, "1.25 eV": 44, "1.5 eV": 45, "2 eV": 30, "3 eV": 13, "5 eV": 4.8}, "plasmonic_quality_−ε1/ε2_at_633_nm": 0.37, "colour_CIELAB": {"L*": 86, "a*": -2, "b*": 3, "C*": 4}, "sunlight_absorbed_by_an_opaque_piece_percent": 34, "daylight_through_a_10_nm_film_percent": 16, "width_of_hyperbolic_range_eV": 0.0, "absorption_of_a_small_sphere_in_water_um2_per_um3": {"400 to 700 nm": 13, "700 to 1350 nm": 3.2}, "mean_interband_ε2_from_800_to_2500_nm": 46}, "structure": {"cell": {"a": 3.084, "b": 34.181, "c": 3.068}, "sites": [["Mg", "2a", 0, 0, 0], ["Mg", "4j", 0, 0.4305, 0.5], ["Hf", "4j", 0, 0.2926, 0.5], ["Zr", "4i", 0, 0.1436, 0]], "relaxed_in": "r²SCAN", "starting_structure": "a calculated one from the Alexandria database"}, "ground_state": {"method": "r²SCAN", "program": "dft", "energy_above_hull_meV_per_atom": 72, "magnetic_order": "none"}, "notes_on_the_results": {"notes": ["The free electrons' plasma energy is 3.52 eV (3.8 along a, 2.2 along b and 4.2 along c). The plasmon is given for light polarised along c, where the crystal conducts best. That polarisation's ε₁ first rises through zero at 0.90 eV, but with an ε₂ of 38 that is too damped to count as a plasmon. The lowest zero that is sharp, or has little loss, is the plasmon at 13.39 eV.", "For light polarised along c, the ε₂ of the transitions between bands is already over 1 at 0.3 eV, the lowest energy that is looked at, so no onset is given. A clear window, in which it stays under 1 just above the plasmon, is looked for only where the plasmon lies under 5 eV.", "At 633 nm, depending on the polarisation, it reflects 66% along a, 72% along b and 65% along c, a contrast of 7 points.", "The absorption of a small sphere of it in water has no strong, clear peak between 0.5 and 5 eV, but rises to 106 μm² per μm³ by 5 eV. The sphere's plasmon needs ε₁ near −3.5 and a small ε₂.", "From 0.3 eV, the lowest energy that is looked at, to 0.90 eV, ε₁ is negative for one polarisation and positive for another, and that is the widest of several such stretches. But to count as hyperbolic it has to be larger in size than ε₂ in both, and no such range is 0.05 eV wide. Within that stretch it comes nearest at 0.56 eV, where ε is 6.9 + 55i along a, 23 + 61i along b and −18 + 44i along c."]}, "run_times": {"this_property": ["r²SCAN single point with independent-particle optics (7 atoms, 384 k-points, 192-point k-mesh for the optics, 120 bands, k·p interpolation between the k-points): 2.1 min on 4 vCPUs (AMD EPYC)."]}}